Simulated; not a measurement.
{"formula": "LaNiAl2", "space_group": "Cmcm", "property": "relaxed structure and formation energy", "method": {"name": "r²SCAN", "program": "dft", "known_error": "On alloys and other crystals with few anions or none in our tests, it missed measured formation enthalpies by 0.05 eV per atom and volumes by 1.5% on average. Its competing phases and elements may have used one too. Put on one zero, their energies agreed within 0.13 meV per atom in nine of ten, but about one magnetic run in fifty ended in another state."}, "notes": ["A learned potential took the relaxation's first steps, and DFT finished it. No distortion of lower symmetry was looked for, except any that an order of spins or orbitals brings, so the crystal may be unstable against one.", "The hull is built from a list of measured and predicted phases of these elements, in the same method. Most of those were relaxed by a learned potential and then loosely by DFT, which in a few left the potential's cell as it was.", "In our tests the cohesive energies of 22 transition metals missed by 0.4 eV per atom on average, and a compound carries its elements' errors in proportion.", "The states at the Fermi level are averaged over about 0.1 eV.", "The formation energy is relative to double hcp La, ferromagnetic fcc Ni and fcc Al."], "values": {"formation_energy_eV_per_atom": -0.611, "energy_above_hull_meV_per_atom": 0, "cohesive_energy_eV_per_atom": 4.55, "band_gap_eV": 0.0, "states_at_fermi_level_per_eV_per_atom": 0.51, "unenhanced_sommerfeld_coefficient_mJ_per_K2_per_mol_of_atoms": 1.2, "density_g_per_cm3": 5.26, "volume_Å3_per_atom": 19.84, "magnetic_order": "none", "dimensions_of_bonding": 3, "is_polar": false, "nearest_neighbours_Å": {"Ni–Al": 2.44, "La–Ni": 3.02}, "neighbours": {"La": "3 Ni (1 at 3.02 and 2 at 3.30 Å), 10 Al (4 at 3.28, 2 at 3.34 and 4 at 3.53 Å) and 2 La at 3.64 Å", "Ni": "6 Al (2 at 2.44 and 4 at 2.48 Å) and 3 La (1 at 3.02 and 2 at 3.30 Å)", "Al": "3 Ni (1 at 2.44 and 2 at 2.48 Å), 3 Al (1 at 2.65 and 2 at 2.75 Å) and 5 La (2 at 3.28, 1 at 3.34 and 2 at 3.53 Å)"}, "lowest_mixture_of_other_formulas": [{"formula": "LaNi2Al3", "space_group": "Cmcm", "share_of_atoms": 0.75, "formation_energy_eV_per_atom": -0.654, "structure_is_from": "the Materials Project"}, {"formula": "LaAl", "space_group": "Cmcm", "share_of_atoms": 0.25, "formation_energy_eV_per_atom": -0.466, "structure_is_from": "the Materials Project"}], "energy_above_that_mixture_meV_per_atom": -4}, "structure": {"cell": {"a": 4.084, "b": 11.23, "c": 6.923}, "sites": [["La", "4c", 0, 0.0504, 0.25], ["Ni", "4c", 0, 0.7814, 0.25], ["Al", "8f", 0, 0.3233, 0.0587]], "relaxed_in": "r²SCAN", "before_relaxation": {"source": "a calculated one from the Alexandria database", "space_group": "Cmcm", "cell": {"a": 4.092, "b": 11.136, "c": 6.992}, "sites": [["La", "4c", 0, 0.0516, 0.25], ["Ni", "4c", 0, 0.78, 0.25], ["Al", "8f", 0, 0.3268, 0.0581]]}}, "notes_on_the_results": {"notes": ["Learned potentials relaxed some other structures of this formula and put them higher, and DFT didn't calculate them. The nearest is in space group Cmmm, and is estimated to lie about 80 meV per atom higher.", "The relaxed crystal is itself among the listed phases, one built by analogy with a form of PrNiAl₂.", "No lower state came from starting with parallel or opposed spins."]}, "run_times": {"relaxation_and_ground_state": ["The learned potential PET-OMat, first guess at the structure, which DFT may not use (8 atoms): 13 s on 4 vCPUs (AMD EPYC).", "r²SCAN single point, 9 runs (8 atoms): from 10 s (240 k-points, light settings) to 25 s (240 k-points, spin-polarised, light settings) on 4 vCPUs (AMD EPYC), summing to 2.4 min.", "r²SCAN single point, 4 runs (16 atoms, spin-polarised, light settings): from 8 s (120 k-points) to 22 s (150 k-points) on 16 vCPUs (AMD EPYC), summing to 60 s.", "r²SCAN relaxation (8 atoms, 240 k-points, 6 steps): 12 s on 16 vCPUs (AMD EPYC).", "r²SCAN single point with band energies (8 atoms, 300 k-points, bands at 244 k-points): 10 s on 16 vCPUs (AMD EPYC).", "Together these used 32 vCPU-minutes."]}}